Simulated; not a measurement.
{"formula": "Co2Nb4MoSe12", "space_group": "C2/m", "property": "relaxed structure and formation energy", "method": {"name": "r²SCAN+rVV10", "program": "dft", "known_error": "On layered crystals in our tests, it missed measured formation enthalpies by 0.08 eV per atom and volumes by 1.9% on average. Its competing phases and elements may have used any of our builds. Put on one zero, their energies agreed within 0.13 meV per atom in nine of ten, but about one magnetic run in fifty ended in another state."}, "notes": ["The hull is built from a list of measured and predicted phases of these elements, in the same method. Most of those were relaxed by a learned potential and then loosely by DFT, which in a few left the potential's cell as it was.", "In our tests the cohesive energies of 22 transition metals missed by 0.4 eV per atom on average, and a compound carries its elements' errors in proportion.", "A label such as Nb1 counts that element's sites, in the structure's order.", "Our list of phases has no other structure of this formula, so none was compared.", "r²SCAN+rVV10 can give a metal moments that are too large, or that the real one lacks, and can choose the wrong order."], "caution": "Some of these results are doubtful; see the notes after them.", "values": {"formation_energy_eV_per_atom": -0.743, "energy_above_hull_meV_per_atom": 98, "cohesive_energy_eV_per_atom": 4.72, "band_gap_eV": 0.0, "states_at_fermi_level_per_eV_per_atom": 0.22, "unenhanced_sommerfeld_coefficient_mJ_per_K2_per_mol_of_atoms": 0.51, "density_g_per_cm3": 6.25, "volume_Å3_per_atom": 21.44, "magnetic_order": "antiferromagnetic", "kind_of_order_is_decided_in_this_method": true, "net_moment_μB_per_formula_unit": 0.0, "dimensions_of_bonding": 2, "is_polar": false, "nearest_neighbours_Å": {"Co–Se": 2.34, "Mo–Se": 2.5, "Nb–Se": 2.53}, "neighbours": {"Co": "5 Se (1 at 2.34, 2 at 2.35 and 2 at 2.39 Å) and 4 Nb (2 at 2.87 and 2 at 3.02 Å) [distorted CoSe₅ square pyramid]", "Nb1": "6 Se at 2.53 to 2.72 Å, 2 Co at 2.87 Å and 2 Nb at 3.38 Å [NbSe₆ octahedron, angles 81 to 103°]", "Nb2": "6 Se at 2.53 to 2.64 Å, 2 Co at 3.02 Å, 2 Mo at 3.29 Å and 2 Nb at 3.38 Å [NbSe₆ trigonal prism]", "Mo": "4 Se (2 at 2.50 and 2 at 2.52 Å), 4 Nb at 3.29 Å and 2 Mo at 3.38 Å [MoSe₄ square, angles 87 to 93°]", "Se1 and Se3": "1 Mo at 2.50 to 2.52 Å and 2 Nb at 2.61 to 2.62 Å", "Se2": "3 Nb (2 at 2.61 and 1 at 2.72 Å)", "Se4": "2 Co at 2.35 Å and 1 Nb at 2.53 Å", "Se5": "1 Co at 2.34 Å and 2 Nb at 2.54 Å", "Se6": "2 Co at 2.39 Å and 2 Nb at 2.53 and 2.64 Å"}, "shortest_distances_of_other_pairs_Å": {"Co–Co": 3.38}, "lowest_mixture_of_other_formulas": [{"formula": "CoNb4Se8", "space_group": "P6_3/mmc", "share_of_atoms": 0.684, "formation_energy_eV_per_atom": -0.971, "structure_is_from": "the Materials Project"}, {"formula": "CoSe2", "space_group": "Pnnm", "share_of_atoms": 0.158, "formation_energy_eV_per_atom": -0.363, "structure_is_from": "the Materials Project"}, {"formula": "MoSe2", "space_group": "R3m", "share_of_atoms": 0.158, "formation_energy_eV_per_atom": -0.754, "structure_is_from": "the Materials Project"}], "energy_above_that_mixture_meV_per_atom": 98}, "structure": {"cell": {"a": 13.177, "b": 3.379, "c": 19.351, "beta": 108.99}, "sites": [["Co", "4i", 0.2282, 0, 0.2835], ["Nb", "4i", 0.2594, 0, 0.5942], ["Nb", "4i", 0.3789, 0, 0.8499], ["Mo", "2a", 0, 0, 0], ["Se", "4i", 0.0386, 0, 0.8817], ["Se", "4i", 0.1277, 0, 0.453], ["Se", "4i", 0.1961, 0, 0.0752], ["Se", "4i", 0.1883, 0, 0.7634], ["Se", "4i", 0.3761, 0, 0.3907], ["Se", "4i", 0.4015, 0, 0.7191]], "relaxed_in": "r²SCAN+rVV10", "before_relaxation": {"source": "a calculated one from the Open Quantum Materials Database", "space_group": "C2/m", "cell": {"a": 13.673, "b": 3.383, "c": 19.339, "beta": 109.64}, "sites": [["Co", "4i", 0.227, 0, 0.2825], ["Nb", "4i", 0.2582, 0, 0.5936], ["Nb", "4i", 0.3823, 0, 0.8542], ["Mo", "2a", 0, 0, 0], ["Se", "4i", 0.0387, 0, 0.8823], ["Se", "4i", 0.1292, 0, 0.4513], ["Se", "4i", 0.1919, 0, 0.0713], ["Se", "4i", 0.1946, 0, 0.7661], ["Se", "4i", 0.3747, 0, 0.3901], ["Se", "4i", 0.3995, 0, 0.7208]]}}, "notes_on_the_results": {"notes": ["DFT reaches this structure both by itself and after a learned potential has taken the relaxation's first steps. No distortion of lower symmetry was looked for, except any that an order of spins or orbitals brings, so the crystal may be unstable against one.", "The states at the Fermi level are averaged over about 0.1 eV. Its bands overlap so little that this average may be what gives it most of them, so they and the Sommerfeld coefficient are only rough.", "Through its 5 Se, Co shares edges with 2 Co and 4 Nb. Through its 6 Se, Nb1 shares edges with 2 Co and 4 Nb, and a corner with 1 Nb (Nb–Se–Nb 129°). Through its 6 Se, Nb2 shares edges with 2 Co, 2 Nb and 2 Mo, and a corner with 1 Nb (Nb–Se–Nb 129°). Through its 4 Se, Mo shares edges with 4 Nb.", "The strongest bonds, judged by their lengths, form layers, and the shortest contact between those is Se–Se at 3.47 Å.", "The formation energy is relative to ferromagnetic fcc Co (lower in r²SCAN+rVV10 than its usual form), bcc Nb, bcc Mo and trigonal Se.", "In its magnetic order, a distortion shifts atoms by up to 0.04 Å, which is averaged out in the structure that is given.", "It has no gap, as the valence and conduction bands overlap, by at least 0.03 eV."]}, "run_times": {"relaxation_and_ground_state": ["The learned potential PET-OMat, first guess at the structure, which DFT may not use (19 atoms): 12 s on 4 vCPUs (Intel Xeon).", "r²SCAN+rVV10 single point, 23 runs: from 13 s (19 atoms, 144 k-points, light settings) to 4.7 min (76 atoms, 36 k-points, spin-polarised, light settings) on 16 vCPUs, summing to 28 min.", "r²SCAN+rVV10 relaxation, 7 runs (spin-polarised): from 48 s (19 atoms, 216 k-points, 2 steps) to 7.4 min (38 atoms, 50 k-points, 15 steps) on 16 vCPUs (Intel Xeon), summing to 19 min.", "r²SCAN+rVV10 single point with band energies, 2 runs (38 atoms, 162 k-points, spin-polarised): 3.7 min (bands at 44 k-points) and 6.3 min (bands at 170 k-points) on 16 vCPUs (Intel Xeon).", "Together these used 15 vCPU-hours."]}}